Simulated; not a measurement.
{"formula": "Sc3Ni2CuAl3", "space_group": "P-62m", "property": "electric field gradients and quadrupole couplings", "method": {"name": "r²SCAN", "program": "our DFT code", "known_error": "In our tests on 74 crystals, 83 quadrupole couplings of various elements lay typically 10% from the measured ones, and within 25% four times in five, though small ones can be far off."}, "notes": ["The gradients are for atoms at rest. Vzz is the tensor's principal value of largest size. A coupling is the size of eQVzz/h, for the isotope's tabulated quadrupole moment Q (Stone, IAEA, INDC(NDS)-0833, 2021).", "The gradient at Ni is less sure than the known error says. In our repeats of gradients over 0.3 × 10²¹ V/m² that passed our other checks, our DFT code's and VASP's sizes differed by over a quarter at 17 of 48 sites of Ni and 12 of 44 of Ir, against 4% of all others."], "caution": "Some of these results are doubtful; see the notes after them.", "structure": {"cell": {"a": 6.987, "c": 3.393}, "sites": [["Sc", "3f", 0.4111, 0, 0], ["Ni", "2d", "1/3", "2/3", 0.5], ["Cu", "1a", 0, 0, 0], ["Al", "3g", 0.7421, 0, 0.5]], "relaxed_in": "r²SCAN", "starting_structure": "a calculated one from the Open Quantum Materials Database"}, "values": {"sites": {"Sc": {"Vzz_1e21_V_per_m2": 1.81, "asymmetry": 0.31, "isotope": "45Sc", "quadrupole_coupling_size_MHz": 9.62, "highest_NQR_line_MHz": 2.04}, "Ni": {"Vzz_1e21_V_per_m2": 7.31, "asymmetry": 0.0, "isotope": "61Ni", "quadrupole_coupling_size_MHz": 28.7, "highest_NQR_line_MHz": 14.3}, "Cu": {"Vzz_1e21_V_per_m2": 4.02, "asymmetry": 0.0, "Vzz_axis": "along c", "isotope": "63Cu", "quadrupole_coupling_size_MHz": 21.4, "highest_NQR_line_MHz": 10.7}, "Al": {"Vzz_1e21_V_per_m2": 1.43, "asymmetry": 0.77, "isotope": "27Al", "quadrupole_coupling_size_MHz": 5.08, "highest_NQR_line_MHz": 1.4}}}, "ground_state": {"method": "r²SCAN", "program": "our DFT code", "energy_above_hull_meV_per_atom": 20, "magnetic_order": "none"}, "notes_on_the_results": {"notes": ["By Löwdin's projections, Cu's d orbitals hold 9.69 electrons, and dxy + dx²−y² − (dxz + dyz)/2 − dz² is +0.01, with z along the axis of Vzz. These counts move charge from anions to cations, so they compare only between sites with like neighbours, and to about 0.03 electron. A positive imbalance makes Vzz more positive, but uneven p orbitals, which aren't counted, often outweigh it.", "At Sc, Ni and Al, a coarser mesh of k-points may change the gradient by up to a quarter, or by 0.04 × 10²¹ V/m² where it is small."]}, "run_times": {"this_property": ["Our DFT code, r²SCAN single point with electric field gradients (9 atoms, 3,456 k-points): 21 s on 16 vCPUs (AMD EPYC).", "Our DFT code, r²SCAN single point with electric field gradients (9 atoms, 1,539 k-points): 35 s on 4 vCPUs (AMD EPYC).", "Our DFT code, r²SCAN single point (9 atoms, 686 k-points): 26 s on 4 vCPUs (AMD EPYC).", "Together these used 9.7 vCPU-minutes."]}}